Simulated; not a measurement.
{"formula": "Tm2CdS4", "space_group": "Fd-3m", "property": "band gap", "method": {"name": "HSE06, without phonons or spin–orbit coupling", "program": "our DFT code", "known_error": "In our tests on six semiconductors with 4f electrons in the core, HSE06's gap was narrower than the measured one, mostly an edge of absorption, by 0.35 eV on average and by up to 0.6."}, "notes": ["Real 4f levels can lie within the gap, and absorb light below it.", "The remaining notes are on the crystal's structure and ground state.", "Tm is calculated as trivalent, with its 4f electrons held in the core, so their moment and levels are left out. Its PAW file is pslibrary's, regenerated with an added f projector that was set by agreement with VASP."], "caution": "The crystal's structure or ground state is in some doubt; see the notes after the results.", "structure": {"origin_choice": 2, "cell": {"a": 11.11}, "sites": [["Tm", "16c", 0, 0, 0], ["Cd", "8b", 0.375, 0.375, 0.375], ["S", "32e", 0.2421, 0.2421, 0.2421]], "relaxed_in": "r²SCAN", "starting_structure": "a calculated one from the Materials Project"}, "values": {"band_gap_eV": 2.14, "gap_type": "direct", "valence_top_at": "Γ", "conduction_bottom_at": "Γ", "least_direct_gap_eV": 2.14}, "measured": ["Measured: band gap 2.4 eV (spinel).", "Measured: optical gap 2.4 eV (spinel, approximate, optical absorption)."], "ground_state": {"method": "r²SCAN", "program": "our DFT code", "energy_above_hull_meV_per_atom": 0, "band_gap_eV": 1.61, "magnetic_order_without_4f_moments": "none"}, "notes_on_the_results": {"notes": ["The remaining notes are on the crystal's structure and ground state.", "Learned potentials relaxed some other structures of this formula and put them higher, and DFT didn't calculate them, so one may still be lower."]}, "run_times": {"this_property": ["Our DFT code, HSE06 single point (14 atoms, 3×3×3 k-mesh): 12 s on 16 vCPUs (AMD EPYC)."]}}